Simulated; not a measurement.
{"formula": "La2NiIr3", "space_group": "R-3m", "property": "optical response and colour of a metal", "method": {"name": "r²SCAN", "program": "dft", "known_error": "In our tests on 21 metals, its reflectance near 633 nm missed the measured one by 4 percentage points in the median, but by 19 to 28 in copper, TiN and AuAl₂, and in an earlier test by 38 in VN."}, "notes": ["The spectrum is that of independent particles, without local fields or spin–orbit coupling. The free electrons' damping isn't calculated, but taken as 0.1 eV. The transitions between bands are smeared by 0.1 eV, and their lifetimes, which would smooth peaks and dips, are left out.", "A reflectance is a flat surface's at normal incidence, and the colour is that of its mirror reflection in daylight. They and ε are means over polarisations. The film is free-standing and has that mean ε, and the sunlight is AM1.5G. The sphere is far smaller than the wavelength, and a value for a range is a mean over photon energy.", "r²SCAN misplaces the f levels of La, so the transitions from or to them are unreliable.", "The lowest plasmon is taken as the first energy at which ε₁ rises through zero with an ε₂ under 2, or under 5 if that zero is sharp. The strongest peak of energy loss can lie far higher. Over 8 eV ε₁ often grazes zero, so the plasmon can be many eV wide, and another zero could have counted. Its energy hasn't been tested against measurement."], "values": {"unscreened_plasma_energy_of_free_electrons_eV": 3.42, "polarisation_of_plasmon_and_onset": "none, as they are those of the mean ε", "lowest_plasmon_eV": 12.87, "interband_onset_eV": null, "reflectance_percent": {"450 nm": 51, "550 nm": 54, "633 nm": 63, "650 nm": 64}, "permittivity_at_633_nm": {"ε1": -7.9, "ε2": 22}, "interband_ε2": {"0.5 eV": 71, "0.75 eV": 55, "1 eV": 47, "1.25 eV": 49, "1.5 eV": 49, "2 eV": 21, "3 eV": 16, "5 eV": 10}, "plasmonic_quality_−ε1/ε2_at_633_nm": 0.36, "colour_CIELAB": {"L*": 79, "a*": 4, "b*": 4, "C*": 6}, "sunlight_absorbed_by_an_opaque_piece_percent": 38, "daylight_through_a_10_nm_film_percent": 23, "width_of_hyperbolic_range_eV": 0.0, "absorption_of_a_small_sphere_in_water_um2_per_um3": {"400 to 700 nm": 14, "700 to 1350 nm": 3.0}, "mean_interband_ε2_from_800_to_2500_nm": 52}, "structure": {"cell": {"a": 5.482, "c": 12.662}, "sites": [["La", "6c", 0, 0, 0.3736], ["Ni", "3a", 0, 0, 0], ["Ir", "9d", 0.5, 0, 0.5]], "relaxed_in": "r²SCAN", "starting_structure": "a guess, made by putting other elements into another crystal's structure, and relaxing or resizing it with learned potentials"}, "ground_state": {"method": "r²SCAN", "program": "dft", "energy_above_hull_meV_per_atom": 0, "magnetic_order": "none"}, "notes_on_the_results": {"notes": ["The mean ε₁ first rises through zero at 0.57 eV, but with an ε₂ of 71 that is too damped to count as a plasmon. The lowest zero that is sharp, or has little loss, is the plasmon at 12.87 eV.", "The mean ε₂ of the transitions between bands is already over 1 at 0.3 eV, the lowest energy that is looked at, so no onset is given. A clear window, in which it stays under 1 just above the plasmon, is looked for only where the plasmon lies under 5 eV.", "The absorption of a small sphere of it in water has no strong, clear peak between 0.5 and 5 eV, but rises to 54 μm² per μm³ by 5 eV. The sphere's plasmon needs ε₁ near −3.5 and a small ε₂.", "From 2.39 eV to 3.53 eV, ε₁ is negative for one polarisation and positive for another, and that is the widest of several such stretches. But to count as hyperbolic it has to be larger in size than ε₂ in both, and no such range is 0.05 eV wide. Within that stretch it comes nearest at 2.68 eV, where ε is −2.2 + 18i across c and 2.4 + 15i along c."]}, "run_times": {"this_property": ["r²SCAN single point with independent-particle optics (6 atoms, 8×8×8 k-mesh, 124 bands, k·p interpolation between the k-points): 79 s on 4 vCPUs (AMD EPYC)."]}}